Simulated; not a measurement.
{"formula": "Mg3(BO3)2", "space_group": "Pnnm", "property": "infrared spectrum", "method": {"name": "r²SCAN, from the harmonic vibrations at Γ and the Born charges", "program": "dft", "known_error": "In our tests of r²SCAN on 200 measured infrared and Raman lines of 41 crystals, half of the frequencies were within 1.6% and nine in ten within 7%, soft ones worst, but no intensity was compared with a measurement."}, "notes": ["By symmetry, the optical modes are 8Ag + 8B1g + 7B2g + 7B3g, seen in Raman spectra alone; 6B1u + 10B2u + 10B3u, seen in infrared spectra alone; and 7Au, seen in neither.", "The lines are at their harmonic, transverse frequencies. Stability away from Γ wasn't calculated. Intensities are areas, averaged over directions and for a mole of the formula as it's written. A relative one has the largest as 100, and is null where symmetry forbids the line. Brackets give the direction of the field that is absorbed. Only the main shares of the kinetic energy are given. A line with no motion named may still stretch bonds.", "The remaining notes are on the crystal's structure and ground state.", "The gap in r²SCAN is typically 20 to 30% too narrow, by our tests."], "caution": "Some of these results are doubtful; see the notes after them.", "structure": {"cell": {"a": 4.499, "b": 5.39, "c": 8.411}, "sites": [["Mg", "2a", 0, 0, 0], ["Mg", "4f", 0, 0.5, 0.1867], ["B", "4g", 0.4539, 0.2555, 0], ["O", "4g", 0.2508, 0.6793, 0], ["O", "8h", 0.2019, 0.7044, 0.3609]], "relaxed_in": "r²SCAN", "starting_structure": "a measured one from the Crystallography Open Database"}, "values": {"infrared_active_lines": 26, "strongest_line_cm-1": 1281, "its_intensity_km_per_mol": 1888, "total_intensity_km_per_mol": 7649, "highest_polar_longitudinal_frequency_cm-1": 1421, "lines": [{"frequency_cm-1": 155, "symmetry": "B3u (∥ a)", "relative_intensity": 1, "raman_active": false, "kinetic_energy": "O 59%, Mg 28%", "motion": "shifts BO₃ groups"}, {"frequency_cm-1": 180, "symmetry": "B2u (∥ b)", "relative_intensity": 0, "raman_active": false, "kinetic_energy": "O 56%, Mg 30%", "motion": "shifts BO₃ groups"}, {"frequency_cm-1": 194, "symmetry": "B2g", "relative_intensity": null, "raman_active": true, "kinetic_energy": "O 72%, Mg 17%"}, {"frequency_cm-1": 207, "symmetry": "Au", "relative_intensity": null, "raman_active": false, "kinetic_energy": "Mg 73%, O 25%"}, {"frequency_cm-1": 215, "symmetry": "B3g", "relative_intensity": null, "raman_active": true, "kinetic_energy": "Mg 78%, O 22%"}, {"frequency_cm-1": 216, "symmetry": "B2g", "relative_intensity": null, "raman_active": true, "kinetic_energy": "Mg 58%, O 37%"}, {"frequency_cm-1": 256, "symmetry": "Ag", "relative_intensity": null, "raman_active": true, "kinetic_energy": "O 79%, B 15%", "motion": "shifts BO₃ groups"}, {"frequency_cm-1": 272, "symmetry": "B1u (∥ c)", "relative_intensity": 7, "raman_active": false, "kinetic_energy": "Mg 83%"}, {"frequency_cm-1": 273, "symmetry": "B3g", "relative_intensity": null, "raman_active": true, "kinetic_energy": "O 54%, Mg 27%, B 19%", "motion": "shifts BO₃ groups"}, {"frequency_cm-1": 280, "symmetry": "B3u (∥ a)", "relative_intensity": 4, "raman_active": false, "kinetic_energy": "Mg 83%"}, {"frequency_cm-1": 282, "symmetry": "Au", "relative_intensity": null, "raman_active": false, "kinetic_energy": "O 53%, Mg 44%"}, {"frequency_cm-1": 286, "symmetry": "B2u (∥ b)", "relative_intensity": 0, "raman_active": false, "kinetic_energy": "Mg 97%"}, {"frequency_cm-1": 297, "symmetry": "B2g", "relative_intensity": null, "raman_active": true, "kinetic_energy": "Mg 89%", "motion": "stretches Mg–O"}, {"frequency_cm-1": 298, "symmetry": "B1g", "relative_intensity": null, "raman_active": true, "kinetic_energy": "O 86%", "motion": "shifts BO₃ groups"}, {"frequency_cm-1": 308, "symmetry": "Au", "relative_intensity": null, "raman_active": false, "kinetic_energy": "O 54%, Mg 39%"}, {"frequency_cm-1": 314, "symmetry": "B3g", "relative_intensity": null, "raman_active": true, "kinetic_energy": "O 61%, Mg 39%", "motion": "turns BO₃ groups"}, {"frequency_cm-1": 315, "symmetry": "Ag", "relative_intensity": null, "raman_active": true, "kinetic_energy": "O 55%, Mg 39%"}, {"frequency_cm-1": 326, "symmetry": "B3u (∥ a)", "relative_intensity": 7, "raman_active": false, "kinetic_energy": "Mg 74%, O 20%", "motion": "stretches Mg–O"}, {"frequency_cm-1": 330, "symmetry": "B3g", "relative_intensity": null, "raman_active": true, "kinetic_energy": "O 73%, Mg 25%", "motion": "turns BO₃ groups"}, {"frequency_cm-1": 337, "symmetry": "B2g", "relative_intensity": null, "raman_active": true, "kinetic_energy": "O 84%, Mg 16%", "motion": "turns BO₃ groups"}, {"frequency_cm-1": 341, "symmetry": "B2u (∥ b)", "relative_intensity": 27, "raman_active": false, "kinetic_energy": "Mg 72%, O 22%", "motion": "stretches Mg–O"}, {"frequency_cm-1": 341, "symmetry": "B1u (∥ c)", "relative_intensity": 2, "raman_active": false, "kinetic_energy": "O 85%", "motion": "turns BO₃ groups"}, {"frequency_cm-1": 360, "symmetry": "B1g", "relative_intensity": null, "raman_active": true, "kinetic_energy": "O 94%", "motion": "turns BO₃ groups"}, {"frequency_cm-1": 360, "symmetry": "Au", "relative_intensity": null, "raman_active": false, "kinetic_energy": "O 60%, Mg 25%, B 16%", "motion": "stretches Mg–O"}, {"frequency_cm-1": 363, "symmetry": "Ag", "relative_intensity": null, "raman_active": true, "kinetic_energy": "O 78%"}, {"frequency_cm-1": 368, "symmetry": "B1u (∥ c)", "relative_intensity": 34, "raman_active": false, "kinetic_energy": "Mg 56%, O 42%", "motion": "stretches Mg–O"}, {"frequency_cm-1": 392, "symmetry": "B2u (∥ b)", "relative_intensity": 8, "raman_active": false, "kinetic_energy": "Mg 62%, O 34%", "motion": "stretches Mg–O"}, {"frequency_cm-1": 402, "symmetry": "B1g", "relative_intensity": null, "raman_active": true, "kinetic_energy": "O 71%, B 28%", "motion": "shifts BO₃ groups"}, {"frequency_cm-1": 406, "symmetry": "Ag", "relative_intensity": null, "raman_active": true, "kinetic_energy": "O 44%, Mg 42%", "motion": "shifts BO₃ groups"}, {"frequency_cm-1": 412, "symmetry": "B3g", "relative_intensity": null, "raman_active": true, "kinetic_energy": "O 68%, Mg 29%", "motion": "stretches Mg–O"}, {"frequency_cm-1": 423, "symmetry": "B1g", "relative_intensity": null, "raman_active": true, "kinetic_energy": "Mg 90%", "motion": "stretches Mg–O"}, {"frequency_cm-1": 424, "symmetry": "B3u (∥ a)", "relative_intensity": 17, "raman_active": false, "kinetic_energy": "Mg 55%, O 44%", "motion": "stretches Mg–O"}, {"frequency_cm-1": 424, "symmetry": "B2g", "relative_intensity": null, "raman_active": true, "kinetic_energy": "O 77%, Mg 21%", "motion": "turns BO₃ groups"}, {"frequency_cm-1": 427, "symmetry": "B2u (∥ b)", "relative_intensity": 6, "raman_active": false, "kinetic_energy": "O 76%, Mg 23%", "motion": "turns BO₃ groups"}, {"frequency_cm-1": 429, "symmetry": "B3u (∥ a)", "relative_intensity": 29, "raman_active": false, "kinetic_energy": "Mg 51%, O 47%", "motion": "stretches Mg–O"}, {"frequency_cm-1": 451, "symmetry": "Au", "relative_intensity": null, "raman_active": false, "kinetic_energy": "O 84%", "motion": "turns BO₃ groups"}, {"frequency_cm-1": 458, "symmetry": "B2u (∥ b)", "relative_intensity": 1, "raman_active": false, "kinetic_energy": "Mg 73%, O 26%", "motion": "stretches Mg–O"}, {"frequency_cm-1": 487, "symmetry": "B1u (∥ c)", "relative_intensity": 4, "raman_active": false, "kinetic_energy": "O 92%", "motion": "turns BO₃ groups"}, {"frequency_cm-1": 502, "symmetry": "B3u (∥ a)", "relative_intensity": 2, "raman_active": false, "kinetic_energy": "Mg 68%, O 32%", "motion": "stretches Mg–O"}, {"frequency_cm-1": 556, "symmetry": "B3g", "relative_intensity": null, "raman_active": true, "kinetic_energy": "O 94%", "motion": "bends BO₃ groups"}, {"frequency_cm-1": 583, "symmetry": "Au", "relative_intensity": null, "raman_active": false, "kinetic_energy": "O 94%", "motion": "bends BO₃ groups"}, {"frequency_cm-1": 583, "symmetry": "B2g", "relative_intensity": null, "raman_active": true, "kinetic_energy": "O 92%", "motion": "bends BO₃ groups"}, {"frequency_cm-1": 610, "symmetry": "B1u (∥ c)", "relative_intensity": 0, "raman_active": false, "kinetic_energy": "O 93%", "motion": "bends BO₃ groups"}, {"frequency_cm-1": 648, "symmetry": "B2u (∥ b)", "relative_intensity": 25, "raman_active": false, "kinetic_energy": "O 50%, B 49%", "motion": "bends BO₃ groups"}, {"frequency_cm-1": 648, "symmetry": "B3u (∥ a)", "relative_intensity": 0, "raman_active": false, "kinetic_energy": "O 52%, B 47%", "motion": "bends BO₃ groups"}, {"frequency_cm-1": 691, "symmetry": "Ag", "relative_intensity": null, "raman_active": true, "kinetic_energy": "O 90%", "motion": "bends BO₃ groups"}, {"frequency_cm-1": 699, "symmetry": "B3u (∥ a)", "relative_intensity": 3, "raman_active": false, "kinetic_energy": "O 61%, B 39%", "motion": "bends BO₃ groups"}, {"frequency_cm-1": 703, "symmetry": "B2u (∥ b)", "relative_intensity": 19, "raman_active": false, "kinetic_energy": "O 63%, B 34%", "motion": "bends BO₃ groups"}, {"frequency_cm-1": 705, "symmetry": "B1g", "relative_intensity": null, "raman_active": true, "kinetic_energy": "O 86%", "motion": "bends BO₃ groups"}, {"frequency_cm-1": 790, "symmetry": "B1g", "relative_intensity": null, "raman_active": true, "kinetic_energy": "B 68%, O 32%", "motion": "bends BO₃ groups"}, {"frequency_cm-1": 790, "symmetry": "Ag", "relative_intensity": null, "raman_active": true, "kinetic_energy": "B 70%, O 30%", "motion": "bends BO₃ groups"}, {"frequency_cm-1": 904, "symmetry": "B3u (∥ a)", "relative_intensity": 0, "raman_active": false, "kinetic_energy": "O 99%", "motion": "stretches B–O symmetrically"}, {"frequency_cm-1": 905, "symmetry": "B2u (∥ b)", "relative_intensity": 0, "raman_active": false, "kinetic_energy": "O 100%", "motion": "stretches B–O symmetrically"}, {"frequency_cm-1": 920, "symmetry": "Ag", "relative_intensity": null, "raman_active": true, "kinetic_energy": "O 100%", "motion": "stretches B–O symmetrically"}, {"frequency_cm-1": 931, "symmetry": "B1g", "relative_intensity": null, "raman_active": true, "kinetic_energy": "O 98%", "motion": "stretches B–O symmetrically"}, {"frequency_cm-1": 1165, "symmetry": "B2g", "relative_intensity": null, "raman_active": true, "kinetic_energy": "B 72%, O 28%", "motion": "stretches B–O antisymmetrically"}, {"frequency_cm-1": 1189, "symmetry": "B1u (∥ c)", "relative_intensity": 98, "raman_active": false, "kinetic_energy": "B 75%, O 25%", "motion": "stretches B–O antisymmetrically"}, {"frequency_cm-1": 1190, "symmetry": "B3g", "relative_intensity": null, "raman_active": true, "kinetic_energy": "B 71%, O 28%", "motion": "stretches B–O antisymmetrically"}, {"frequency_cm-1": 1269, "symmetry": "Ag", "relative_intensity": null, "raman_active": true, "kinetic_energy": "B 75%, O 25%", "motion": "stretches B–O antisymmetrically"}, {"frequency_cm-1": 1281, "symmetry": "B3u (∥ a)", "relative_intensity": 100, "raman_active": false, "kinetic_energy": "B 78%, O 22%", "motion": "stretches B–O antisymmetrically"}, {"frequency_cm-1": 1287, "symmetry": "B1g", "relative_intensity": null, "raman_active": true, "kinetic_energy": "B 74%, O 26%", "motion": "stretches B–O antisymmetrically"}, {"frequency_cm-1": 1309, "symmetry": "B2u (∥ b)", "relative_intensity": 10, "raman_active": false, "kinetic_energy": "B 77%, O 21%", "motion": "stretches B–O antisymmetrically"}, {"frequency_cm-1": 1327, "symmetry": "Au", "relative_intensity": null, "raman_active": false, "kinetic_energy": "B 70%, O 29%", "motion": "stretches B–O antisymmetrically"}]}, "ground_state": {"method": "r²SCAN", "program": "dft", "energy_above_hull_meV_per_atom": 0, "magnetic_order": "none"}, "notes_on_the_results": {"notes": ["The second strongest line, at 1189 cm⁻¹, is 98% as strong as the strongest, so a small error could make them change places.", "The Born charges, as means over directions and each element's atoms, are 2.08 for Mg, 2.10 for B and −1.74 for O."]}, "run_times": {"this_property": ["r²SCAN DFPT Γ-point phonons, permittivity and Born charges with their ground state (22 atoms, 48 k-points, further k-points of its own for the field's response): 25 s on 16 vCPUs (AMD EPYC)."]}}